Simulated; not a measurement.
{"formula": "BaCuScS3", "space_group": "Cmcm", "property": "elastic stiffness", "method": {"name": "r²SCAN, from the stresses under strains of about 1% with the atoms relaxed, at 0 K", "program": "dft", "known_error": "In our tests of r²SCAN on semiconductors and insulators without moments, the bulk modulus was typically 6% from the measured one (167 crystals), and the shear modulus 4%, mostly too high (57)."}, "notes": ["The constants are the independent ones, in Voigt's notation, with x along a and y in the plane of a and b.", "The first three moduli are a polycrystal's, as Hill's means of Reuss's and Voigt's bounds, and they give the sound speeds and the Debye temperature. The hydrostatic bulk modulus is a single crystal's, in the limit of zero pressure. The minimum conductivity is Cahill's estimate of what vibrations alone would carry in the same solid fully disordered, at high temperature, and isn't the crystal's.", "An elastically stable crystal can still have unstable vibrations.", "The remaining notes are on the crystal's structure and ground state.", "r²SCAN puts Cu's and Ag's filled d levels too high, so such a compound's gap is typically 0.6 to 1.1 eV too narrow, and can close."], "structure": {"cell": {"a": 3.894, "b": 13.446, "c": 9.805}, "sites": [["Ba", "4c", 0, 0.256, 0.25], ["Cu", "4c", 0, 0.5328, 0.25], ["Sc", "4a", 0, 0, 0], ["S", "4c", 0, 0.9375, 0.25], ["S", "8f", 0, 0.3732, 0.5545]], "relaxed_in": "r²SCAN", "starting_structure": "a calculated one from the Open Quantum Materials Database"}, "values": {"bulk_modulus_GPa": 65.0, "shear_modulus_GPa": 39.0, "young_modulus_GPa": 97.6, "poisson_ratio": 0.25, "elastically_stable": true, "elastic_constants_GPa": {"C11": 135, "C12": 41.5, "C13": 27.6, "C22": 103, "C23": 36.2, "C33": 139, "C44": 25.0, "C55": 38.8, "C66": 48.3}, "density_g_per_cm3": 4.43, "hydrostatic_bulk_modulus_GPa": 64.8, "bulk_modulus_bounds_GPa": [64.8, 65.3], "shear_modulus_bounds_GPa": [37.6, 40.5], "universal_anisotropy_index": 0.4, "bulk_over_shear_modulus": 1.66, "young_moduli_along_x_y_z_GPa": [117, 84.6, 124], "linear_compressibilities_along_x_y_z_per_TPa": [4.53, 6.23, 4.69], "longitudinal_sound_speed_km_per_s": 5.14, "transverse_sound_speed_km_per_s": 2.97, "mean_sound_speed_km_per_s": 3.3, "debye_temperature_K": 354, "minimum_lattice_thermal_conductivity_W_per_m_K": 0.8}, "ground_state": {"method": "r²SCAN", "program": "dft", "energy_above_hull_meV_per_atom": 0, "magnetic_order": "none"}, "notes_on_the_results": {"notes": ["The remaining notes are on the crystal's structure and ground state.", "The crystal's relaxation began in space group Pnma with 24 atoms in the primitive cell, and ended within 0.03 Å of the higher symmetry of space group Cmcm."]}, "run_times": {"this_property": ["r²SCAN relaxation in a fixed cell for the elastic constants, 7 runs (12 atoms, 96 k-points): from 11 s to 23 s (both of those: 4 steps) on 16 vCPUs (Intel Xeon), summing to 2.0 min."]}}